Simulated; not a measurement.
{"formula": "Ti6Ir2In", "space_group": "C2/m", "property": "plasma frequency and Fermi velocity", "method": {"name": "r²SCAN", "program": "Our DFT code and BoltzTraP2 26.3.1", "known_error": "In our tests on 28 metals, its plasma frequencies missed the measured ones by 13% in the median and were mostly too high, most of all in the magnets Fe and FeSn, at 1.7 and 2.6 times the measured."}, "notes": ["BoltzTraP2 interpolated the bands from 2732 irreducible k-points. The sums over the Fermi surface are at 300 K, without spin–orbit coupling. The plasma frequency is Drude's, unscreened. All electrons are taken to have one mean free path λ, which isn't calculated. Correlations that make electrons heavier are left out."], "structure": {"cell": {"a": 13.839, "b": 3.102, "c": 7.269, "beta": 110.1}, "sites": [["Ti", "4i", 0.2266, 0, 0.3288], ["Ti", "4i", 0.3326, 0, 0.02], ["Ti", "4i", 0.4424, 0, 0.6508], ["Ir", "4i", 0.1122, 0, 0.6587], ["In", "2a", 0, 0, 0]], "relaxed_in": "r²SCAN", "starting_structure": "a calculated one from the Alexandria database"}, "values": {"plasma_frequency_eV": 2.51, "rms_fermi_velocity_1e5_m_per_s": 2.41, "resistivity_times_mean_free_path_1e-16_ohm_m2": 19.6, "lowest_plasma_frequency_eV": 1.86, "highest_plasma_frequency_eV": 3.41, "resistivity_times_mean_free_path_along_best_axis_1e-16_ohm_m2": 10.9, "resistivity_times_mean_free_path_along_worst_axis_1e-16_ohm_m2": 34.5}, "ground_state": {"method": "r²SCAN", "program": "our DFT code", "energy_above_hull_meV_per_atom": 76, "magnetic_order": "none"}, "repeats": [{"of": "a sum over the Fermi surface", "report": ["Fermi surface at 300 K, on the structure that our DFT code relaxed, by BoltzTraP2 on VASP's bands in r²SCAN without spin–orbit coupling.", "The plasma frequency is 3.37 eV along b, 1.95 at 5° from the normal to the bc plane and 1.84 at 5° from c, with a root mean square of 2.49. The root-mean-square velocity is 2.37 × 10⁵ m/s. On its own k-mesh and at 300 K, this sum has 0.68 states per eV and atom at the Fermi level.", "With one mean free path for all electrons, the resistivity times that path is 11.1 × 10⁻¹⁶ Ω m² along b, 30.7 at 13° from [101] and 34.9 at 23° from c, with a harmonic mean of 19.8.", "Each run chooses its own uniform k-mesh, which here has 3,900 points, so part of any difference from another run may be the mesh's."], "run_times": {"this_calculation": ["BoltzTraP2, band interpolation and Boltzmann transport, 3 runs (9 atoms, 8 bands): from 3 s (144 irreducible k-points) to 6 s (1,016 irreducible k-points) on 4 vCPUs (AMD EPYC), summing to 12 s."]}}], "notes_on_the_results": {"notes": ["The plasma frequency is 3.41 eV along b, 1.95 at 3° from the normal to the bc plane and 1.86 at 3° from c, with a root mean square of 2.51. On their own k-mesh, these sums have 0.68 states per eV and atom at the Fermi level.", "The resistivity times λ is 10.9 × 10⁻¹⁶ Ω m² along b, 30.7 at 14° from [101] and 34.5 at 22° from [10−1], with a harmonic mean of 19.6."]}, "run_times": {"this_property": ["Our DFT code, r²SCAN single point with band energies, 8 runs (9 atoms, 405 k-points): from 8 s (bands at 144 k-points) to 37 s (bands at 1,016 k-points) on 16 vCPUs, summing to 3.6 min.", "BoltzTraP2, band interpolation and Boltzmann transport, 4 runs (9 atoms, 8 bands): from 4 s (144 irreducible k-points) to 37 s (2,732 irreducible k-points) on 4 vCPUs, summing to 51 s.", "Together these used 62 vCPU-minutes."]}}